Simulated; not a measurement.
{"formula": "YCrF7", "space_group": "P2_1/c", "property": "Bader charges", "method": {"name": "r²SCAN+U (U = 1 eV on Cr), with Bader's analysis of the density", "program": "our DFT code", "known_error": "In our tests on over 100 crystals, our DFT code's and VASP's mean charges of an element differed by 0.01 e in the median, and by about 0.3 e at most, in perchlorates, where our DFT code's match a calculation with all the electrons."}, "notes": ["Sites are numbered by element in the order of the structure's list, and are given only where an element's atoms differ by 0.05 e or more.", "A Bader charge is not an oxidation state: in a salt it's usually smaller, and in an alloy it also counts how the atoms share the space.", "Our own script averages the atoms' charges, and gives any maximum of the density on a bond between two like atoms of a non-metal or metalloid to those atoms.", "The remaining notes are on the crystal's structure and ground state.", "In our tests on five chlorides and bromides, the gap in r²SCAN with a U was up to 1.5 eV too narrow. We have tested no fluoride, whose gap may be several eV too narrow.", "r²SCAN+U can choose the wrong magnetic order, or give one to a crystal that really has none."], "caution": "The crystal's structure or ground state is in some doubt; see the notes after the results.", "values": {"mean_charges_e": {"Y": 2.45, "Cr": 2.37, "F": -0.69}, "charges_of_unlike_sites_e": {"F1": -0.78, "F2": -0.64, "F3": -0.67, "F4": -0.7, "F5": -0.71, "F6": -0.65, "F7": -0.66}, "mean_basin_volumes_Å3": {"Y": 11.8, "Cr": 6.3, "F": 14.1}}, "structure": {"cell": {"a": 8.657, "b": 5.402, "c": 11.533, "beta": 117.31}, "sites": [["Y", "4e", 0.1904, 0.2336, 0.2652], ["Cr", "4e", 0.2744, 0.7431, 0.0435], ["F", "4e", 0.0293, 0.597, 0.7255], ["F", "4e", 0.0414, 0.7405, 0.9534], ["F", "4e", 0.2569, 0.5538, 0.168], ["F", "4e", 0.2704, 0.0248, 0.1347], ["F", "4e", 0.2843, 0.0448, 0.4573], ["F", "4e", 0.2918, 0.5673, 0.4218], ["F", "4e", 0.4916, 0.2364, 0.3617]], "relaxed_in": "r²SCAN+U (U = 1 eV on Cr)", "starting_structure": "a guess, made by putting other elements into another crystal's structure, and relaxing or resizing it with learned potentials"}, "ground_state": {"method": "r²SCAN+U", "program": "our DFT code", "energy_above_hull_meV_per_atom": 0, "magnetic_order": "ferromagnetic", "kind_of_order_is_decided_in_this_method": false}, "notes_on_the_results": {"notes": ["The basins leave out 3% of the cell, where the density is under 0.001 electrons per bohr³.", "The remaining notes are on the crystal's structure and ground state.", "The magnetic order is undecided, since the lowest states are too close to rank with confidence.", "The gap depends on the order: in r²SCAN+U and on the same k-points, another state, with opposed spins and no net moment, has a gap that is 0.17 eV wider."]}, "run_times": {"this_property": ["Our DFT code, r²SCAN+U single point with Bader charges (36 atoms, 96 k-points, spin-polarised): 94 s on 16 vCPUs (AMD EPYC)."]}}